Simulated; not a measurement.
{"formula": "MnWO4", "space_group": "P2/c", "property": "relaxed structure and ground state", "method": {"name": "r²SCAN", "program": "VASP 6.6.1", "in_general": "The crystal is relaxed with density functional theory in VASP, a plane-wave PAW code, using r²SCAN, a meta-GGA functional, with spin. DFT starts from a learned potential's guess (PET-MAD or PET-OMat) where that lies near the starting structure, and from the starting structure too where the guess goes far. A few collinear magnetic orders are tried wherever a moment survives, and the relaxation keeps the starting symmetry unless such an order lowers it. All this is at 0 K, for perfectly ordered crystals, without zero-point energy, spin–orbit coupling, a Hubbard U or long-range dispersion forces. VASP gives the energies, forces and stresses, and our own optimiser moves the atoms and the cell, with the stress corrected for the finite cutoff."}, "structure": {"cell": {"a": 4.776, "b": 5.747, "c": 4.984, "beta": 91.07}, "sites": [["Mn", "2e", 0, 0.1795, 0.25], ["W", "2f", 0.5, 0.6796, 0.25], ["O", "4g", 0.2457, 0.1253, 0.6024], ["O", "4g", 0.287, 0.3954, 0.0593]], "relaxed_in": "r²SCAN", "starting_structure": "a measured one from the Crystallography Open Database", "before_relaxation": {"space_group": "P2/c", "cell": {"a": 4.828, "b": 5.761, "c": 4.997, "beta": 91.14}, "sites": [["Mn", "2e", 0, 0.1849, 0.25], ["W", "2f", 0.5, 0.68, 0.25], ["O", "4g", 0.25, 0.125, 0.608], ["O", "4g", 0.289, 0.398, 0.059]]}}, "values": {"volume_Å3_per_atom": 11.4, "density_g_per_cm3": 7.35, "formation_energy_eV_per_atom": -2.31, "cohesive_energy_eV_per_atom": 6.05, "band_gap_eV": 1.86, "least_direct_gap_eV": 1.94, "magnetic_order": "antiferromagnetic", "net_spin_moment_μB_per_formula_unit": 0.0, "largest_atomic_spin_moment_μB": 4.08}, "measured": ["Measured at an unlisted temperature: a = 4.828 Å, b = 5.761 Å, c = 4.997 Å and β = 91.14° (Zeitschrift für Kristallographie 207, 193, 1993; COD 9013908). The relaxed volume is 1.6% smaller. In the measured cell, the relaxed fractional coordinates put every atom within 0.04 Å of its measured place."], "notes_on_the_results": {"notes": ["Relaxed MnWO₄: space group P2/c, 12 atoms in the primitive cell, 11.40 Å³ per atom, 7.35 g/cm³", "Neighbours: Mn has 6 O (2 at 2.09, 2 at 2.12 and 2 at 2.24 Å) [MnO₆ octahedron, angles 77 to 107°]. W has 6 O (2 at 1.80, 2 at 1.91 and 2 at 2.14 Å) [WO₆ octahedron, uneven bonds, angles 74 to 103°]. O1 has 1 W at 1.80 Å and 2 Mn at 2.12 and 2.24 Å. O2 has 2 W at 1.91 and 2.14 Å and 1 Mn at 2.09 Å. The shortest Mn–Mn distance is 3.23 Å, W–W 3.24 Å and Mn–W 3.51 Å.", "Formation energy: −2.310 eV per atom, from antiferromagnetic δ-Mn (space group Im-3m, lower in r²SCAN than its usual form), bcc W (space group Im-3m) and O₂ molecules.", "Cohesive energy: 6.05 eV per atom, from free atoms. The elements' own are Mn 3.23, W 7.98, O 2.81. These all leave out spin–orbit coupling, which usually lowers a free atom's energy more than a bound one's, and so would probably lower the crystal's cohesive energy by up to about 0.06 eV per atom.", "Magnetism: antiferromagnetic, with no net moment. Spins are parallel out to 4.45 Å, and opposed in all of the Mn–Mn pairs at 4.78 Å and in none at 4.98 Å. The spins form alternating (100) layers, 4.8 Å apart. The moments within atomic spheres, whose radii are about 0.4 of each atom's shortest bond and so grow with it, are Mn ±4.08 μB.", "This is the lowest state found from 12 collinear starts. On the structure relaxed from parallel spins, rougher runs with fewer k-points give the states these energies in meV per Mn, by the share of Mn–Mn pairs that are opposed: this order (none at 3.24 Å, none at 4.45 Å and all at 4.79 Å), −22; half at 3.24 Å, half at 4.45 Å and none at 4.79 Å, −17.8; all at 3.24 Å, all at 4.45 Å and none at 4.79 Å, −17.2; none at 3.24 Å, all at 4.45 Å and all at 4.79 Å, −17.0; parallel, 0. With each relaxed and with the full k-points, this state lies 22 meV per Mn below parallel spins. The list leaves out further states, from −16.8 up.", "Band gap (r²SCAN): 1.86 eV, indirect. The least direct gap is 1.94 eV. That is in the zone of the magnetic cell, which is twice as large as the crystal's primitive cell and folds its bands."]}, "run_times": {"this_calculation": ["VASP, r²SCAN single point, 15 runs (spin-polarised, light settings): from 1.8 min (12 atoms, 36 k-points) to 8.0 min (24 atoms, 16 k-points) on 4 vCPUs (AMD EPYC), summing to 76 min.", "VASP, r²SCAN single point, 3 runs (spin-polarised): from 3.0 min (12 atoms, 144 k-points) to 20 min (24 atoms, 72 k-points) on 16 vCPUs, summing to 26 min.", "The learned potential PET-OMat, finite-difference Hessian to precondition DFT's relaxation, 2 runs: 8 s (24 atoms) and 9 s (12 atoms) on 4 vCPUs (AMD EPYC).", "VASP, r²SCAN relaxation, 2 runs (spin-polarised): 5.7 min (12 atoms, 36 k-points, 4 steps) and 11 min (24 atoms, 18 k-points, 3 steps) on 16 vCPUs.", "VASP, r²SCAN single point with band energies (24 atoms, 72 k-points, bands at 170 k-points, spin-polarised): 59 min on 16 vCPUs (AMD EPYC).", "Together these used 32 vCPU-hours."]}}